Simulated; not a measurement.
{"formula": "C17H14BFN2O2", "space_group": "P2_1", "property": "electric field gradients and quadrupole couplings", "method": {"name": "r²SCAN+rVV10", "program": "dft", "known_error": "In our tests on 74 crystals, 83 quadrupole couplings of various elements lay typically 10% from the measured ones, and within 25% four times in five, though small ones can be far off."}, "notes": ["The gradients are for atoms at rest. Vzz is the tensor's principal value of largest size. A coupling is the size of eQVzz/h, for the isotope's tabulated quadrupole moment Q (Stone, IAEA, INDC(NDS)-0833, 2021). A site's number counts its element's sites in the structure's order.", "Our tests had no ²H, and no ¹⁴N in a molecule. Where water or a CH₃, NH₃ or NH₄ group turns, a measured coupling is an average, and can be far smaller.", "The remaining notes are on the crystal's structure and ground state.", "In a crystal of molecules, the gap in r²SCAN+rVV10 was typically 35 to 45% narrower than by G₀W₀ in our tests."], "caution": "Some of these results are doubtful; see the notes after them.", "values": {"sites": {"C1": {"Vzz_1e21_V_per_m2": 3.02, "asymmetry": 0.2}, "C2": {"Vzz_1e21_V_per_m2": 3.05, "asymmetry": 0.14}, "C3": {"Vzz_1e21_V_per_m2": 3.14, "asymmetry": 0.09}, "C4": {"Vzz_1e21_V_per_m2": -2.62, "asymmetry": 0.22}, "C5": {"Vzz_1e21_V_per_m2": 1.51, "asymmetry": 0.16}, "C6": {"Vzz_1e21_V_per_m2": 3.09, "asymmetry": 0.16}, "C7": {"Vzz_1e21_V_per_m2": 1.97, "asymmetry": 0.23}, "C8": {"Vzz_1e21_V_per_m2": 3.97, "asymmetry": 0.52}, "C9": {"Vzz_1e21_V_per_m2": 1.77, "asymmetry": 0.97}, "C10": {"Vzz_1e21_V_per_m2": 3.23, "asymmetry": 0.05}, "C11": {"Vzz_1e21_V_per_m2": -3.66, "asymmetry": 0.69}, "C12": {"Vzz_1e21_V_per_m2": -2.49, "asymmetry": 0.17}, "C13": {"Vzz_1e21_V_per_m2": 1.58, "asymmetry": 0.22}, "C14": {"Vzz_1e21_V_per_m2": 0.29, "asymmetry": 0.53}, "C15": {"Vzz_1e21_V_per_m2": -3.61, "asymmetry": 0.76}, "C16": {"Vzz_1e21_V_per_m2": 1.95, "asymmetry": 0.16}, "C17": {"Vzz_1e21_V_per_m2": -1.78, "asymmetry": 0.88}, "H1": {"Vzz_1e21_V_per_m2": 2.88, "asymmetry": 0.06, "isotope": "2H", "quadrupole_coupling_size_MHz": 0.199, "highest_NQR_line_MHz": 0.152}, "H2": {"Vzz_1e21_V_per_m2": 2.9, "asymmetry": 0.09, "isotope": "2H", "quadrupole_coupling_size_MHz": 0.2, "highest_NQR_line_MHz": 0.154}, "H3": {"Vzz_1e21_V_per_m2": 2.88, "asymmetry": 0.06, "isotope": "2H", "quadrupole_coupling_size_MHz": 0.199, "highest_NQR_line_MHz": 0.152}, "H4": {"Vzz_1e21_V_per_m2": 2.87, "asymmetry": 0.06, "isotope": "2H", "quadrupole_coupling_size_MHz": 0.199, "highest_NQR_line_MHz": 0.152}, "H5": {"Vzz_1e21_V_per_m2": 2.98, "asymmetry": 0.06, "isotope": "2H", "quadrupole_coupling_size_MHz": 0.206, "highest_NQR_line_MHz": 0.158}, "H6": {"Vzz_1e21_V_per_m2": 3.5, "asymmetry": 0.13, "isotope": "2H", "quadrupole_coupling_size_MHz": 0.242, "highest_NQR_line_MHz": 0.189}, "H7": {"Vzz_1e21_V_per_m2": 2.87, "asymmetry": 0.06, "isotope": "2H", "quadrupole_coupling_size_MHz": 0.199, "highest_NQR_line_MHz": 0.152}, "H8": {"Vzz_1e21_V_per_m2": 2.98, "asymmetry": 0.07, "isotope": "2H", "quadrupole_coupling_size_MHz": 0.206, "highest_NQR_line_MHz": 0.158}, "H9": {"Vzz_1e21_V_per_m2": 2.91, "asymmetry": 0.08, "isotope": "2H", "quadrupole_coupling_size_MHz": 0.201, "highest_NQR_line_MHz": 0.155}, "H10": {"Vzz_1e21_V_per_m2": 2.97, "asymmetry": 0.07, "isotope": "2H", "quadrupole_coupling_size_MHz": 0.205, "highest_NQR_line_MHz": 0.158}, "H11": {"Vzz_1e21_V_per_m2": 2.77, "asymmetry": 0.06, "isotope": "2H", "quadrupole_coupling_size_MHz": 0.191, "highest_NQR_line_MHz": 0.146}, "H12": {"Vzz_1e21_V_per_m2": 3.0, "asymmetry": 0.11, "isotope": "2H", "quadrupole_coupling_size_MHz": 0.208, "highest_NQR_line_MHz": 0.161}, "H13": {"Vzz_1e21_V_per_m2": 3.14, "asymmetry": 0.14, "isotope": "2H", "quadrupole_coupling_size_MHz": 0.217, "highest_NQR_line_MHz": 0.17}, "H14": {"Vzz_1e21_V_per_m2": 2.93, "asymmetry": 0.07, "isotope": "2H", "quadrupole_coupling_size_MHz": 0.203, "highest_NQR_line_MHz": 0.156}, "B": {"Vzz_1e21_V_per_m2": -1.75, "asymmetry": 0.26, "Vzz_axis": "at 68° to its shortest bond (to F)", "isotope": "11B", "quadrupole_coupling_size_MHz": 1.72, "highest_NQR_line_MHz": 0.868}, "O1": {"Vzz_1e21_V_per_m2": 13.6, "asymmetry": 0.2, "isotope": "17O", "quadrupole_coupling_size_MHz": 8.44, "highest_NQR_line_MHz": 2.51}, "O2": {"Vzz_1e21_V_per_m2": 13.6, "asymmetry": 0.25, "isotope": "17O", "quadrupole_coupling_size_MHz": 8.39, "highest_NQR_line_MHz": 2.49}, "N1": {"Vzz_1e21_V_per_m2": -4.57, "asymmetry": 0.24, "isotope": "14N", "quadrupole_coupling_size_MHz": 2.26, "highest_NQR_line_MHz": 1.83}, "N2": {"Vzz_1e21_V_per_m2": -4.16, "asymmetry": 0.47, "isotope": "14N", "quadrupole_coupling_size_MHz": 2.05, "highest_NQR_line_MHz": 1.78}, "F": {"Vzz_1e21_V_per_m2": 13.9, "asymmetry": 0.08}}}, "structure": {"cell": {"a": 11.593, "b": 5.583, "c": 12.158, "beta": 116.86}, "sites": [["C", "2a", -0.0013, 0, 0.3461], ["C", "2a", 0.0386, 0.7879, 0.413], ["C", "2a", 0.0886, 0.1452, 0.3318], ["C", "2a", 0.0942, 0.996, 0.0509], ["C", "2a", 0.1303, 0.9647, 0.9571], ["C", "2a", 0.1687, 0.7232, 0.4655], ["C", "2a", 0.2113, 0.7631, 0.9874], ["C", "2a", 0.2195, 0.0822, 0.382], ["C", "2a", 0.2218, 0.6741, 0.0989], ["C", "2a", 0.2579, 0.8683, 0.4497], ["C", "2a", 0.2883, 0.4745, 0.1746], ["C", "2a", 0.3321, 0.1878, 0.7255], ["C", "2a", 0.3416, 0.2837, 0.8349], ["C", "2a", 0.3828, 0.344, 0.1606], ["C", "2a", 0.4342, 0.1418, 0.2335], ["C", "2a", 0.4299, 0.4745, 0.8677], ["C", "2a", 0.4729, 0.4889, 0.7777], ["H", "2a", 0.0307, 0.1736, 0.5753], ["H", "2a", 0.0366, 0.1324, 0.0653], ["H", "2a", 0.0563, 0.309, 0.2786], ["H", "2a", 0.1025, 0.5514, 0.6946], ["H", "2a", 0.0999, 0.0767, 0.8764], ["H", "2a", 0.1461, 0.8047, 0.2157], ["H", "2a", 0.2, 0.5567, 0.5166], ["H", "2a", 0.2553, 0.6866, 0.934], ["H", "2a", 0.2746, 0.0416, 0.6694], ["H", "2a", 0.2906, 0.2203, 0.8847], ["H", "2a", 0.358, 0.8108, 0.4872], ["H", "2a", 0.4156, 0.398, 0.0943], ["H", "2a", 0.4217, 0.291, 0.6142], ["H", "2a", 0.463, 0.5872, 0.9485], ["B", "2a", 0.321, 0.2373, 0.3563], ["O", "2a", 0.252, 0.4204, 0.2592], ["O", "2a", 0.3982, 0.0762, 0.3166], ["N", "2a", 0.148, 0.8183, 0.1335], ["N", "2a", 0.4121, 0.3114, 0.693], ["F", "2a", 0.4114, 0.3603, 0.4615]], "relaxed_in": "r²SCAN+rVV10", "starting_structure": "a measured one from the Crystallography Open Database"}, "ground_state": {"method": "r²SCAN+rVV10", "program": "dft", "energy_above_hull_meV_per_atom": 223, "magnetic_order": "none"}, "notes_on_the_results": {"notes": ["By Löwdin's projections, B's p orbital along the axis of Vzz holds 0.73 electrons, and the two across it 0.52 each on average. These counts move charge from anions to cations, so they compare only between sites with like neighbours, and to about 0.03 electron. In our tests such counts followed large changes of a gradient, but not always those of about 10%.", "Where the asymmetry is near 1, Vzz's sign and axis say little."]}, "run_times": {"this_property": ["r²SCAN+rVV10 single point with electric field gradients (74 atoms, 60 k-points): 35 s on 16 vCPUs (AMD EPYC).", "r²SCAN+rVV10 single point (74 atoms, 60 k-points): 37 s on 16 vCPUs (AMD EPYC).", "Together these used 19 vCPU-minutes."]}}